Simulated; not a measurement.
{"formula": "Ti5Si3B", "space_group": "P6_3/mcm", "property": "relaxed structure and formation energy", "method": {"name": "r²SCAN", "program": "dft", "known_error": "On alloys and other crystals with few anions or none in our tests, it missed measured formation enthalpies by 0.05 eV per atom and volumes by 1.5% on average. Its competing phases and elements may have used any of our builds. Put on one zero, their energies agreed within 0.13 meV per atom in nine of ten, but about one magnetic run in fifty ended in another state."}, "notes": ["A learned potential took the relaxation's first steps, and DFT finished it. No distortion of lower symmetry was looked for, except any that an order of spins or orbitals brings, so the crystal may be unstable against one.", "The hull is built from a list of measured and predicted phases of these elements, in the same method. Most of those were relaxed by a learned potential and then loosely by DFT, which in a few left the potential's cell as it was.", "In our tests the cohesive energies of 22 transition metals missed by 0.4 eV per atom on average, and a compound carries its elements' errors in proportion.", "The states at the Fermi level are averaged over about 0.1 eV.", "A label such as Ti1 counts that element's sites, in the structure's order.", "Our list of phases has no other structure of this formula, so none was compared."], "values": {"formation_energy_eV_per_atom": -0.827, "energy_above_hull_meV_per_atom": 33, "cohesive_energy_eV_per_atom": 5.67, "band_gap_eV": 0.0, "states_at_fermi_level_per_eV_per_atom": 0.7, "unenhanced_sommerfeld_coefficient_mJ_per_K2_per_mol_of_atoms": 1.66, "density_g_per_cm3": 4.43, "volume_Å3_per_atom": 13.94, "magnetic_order": "none", "dimensions_of_bonding": 3, "is_polar": false, "nearest_neighbours_Å": {"Ti–B": 2.24, "Ti–Ti": 2.56, "Ti–Si": 2.62}, "neighbours": {"Ti1": "8 Ti (2 at 2.56 and 6 at 3.17 Å) and 6 Si at 2.63 Å", "Ti2": "2 B at 2.24 Å (70° apart), 5 Si (2 at 2.62, 1 at 2.68 and 2 at 2.81 Å) and 10 Ti (4 at 3.16, 4 at 3.17 and 2 at 3.19 Å)", "Si": "9 Ti at 2.62 to 2.81 Å", "B": "6 Ti at 2.24 Å [BTi₆ octahedron]"}, "shortest_distances_of_other_pairs_Å": {"Si–Si": 2.98}, "lowest_mixture_of_other_formulas": [{"formula": "Ti5Si3", "space_group": "P6_3/mcm", "share_of_atoms": 0.533, "formation_energy_eV_per_atom": -0.802, "structure_is_from": "the Materials Project"}, {"formula": "Ti5Si4", "space_group": "P4_12_12", "share_of_atoms": 0.3, "formation_energy_eV_per_atom": -0.819, "structure_is_from": "the Materials Project"}, {"formula": "TiB2", "space_group": "P6/mmm", "share_of_atoms": 0.167, "formation_energy_eV_per_atom": -1.115, "structure_is_from": "the Materials Project"}], "energy_above_that_mixture_meV_per_atom": 33}, "structure": {"cell": {"a": 7.519, "c": 5.126}, "sites": [["Ti", "4d", "1/3", "2/3", 0], ["Ti", "6g", 0.2449, 0, 0.25], ["Si", "6g", 0.6012, 0, 0.25], ["B", "2b", 0, 0, 0]], "relaxed_in": "r²SCAN", "before_relaxation": {"source": "a calculated one from the Open Quantum Materials Database", "space_group": "P6_3/mcm", "cell": {"a": 7.539, "c": 5.122}, "sites": [["Ti", "4d", "1/3", "2/3", 0], ["Ti", "6g", 0.2453, 0, 0.25], ["Si", "6g", 0.6019, 0, 0.25], ["B", "2b", 0, 0, 0]]}}, "notes_on_the_results": {"notes": ["The formation energy is relative to ω-Ti (lower in r²SCAN than its usual form), diamond Si and α-rhombohedral B.", "The relaxed crystal is itself among the listed phases, one from OQMD.", "No lower state came from starting with parallel or opposed spins."]}, "run_times": {"relaxation_and_ground_state": ["The learned potential PET-MAD, first guess at the structure, which DFT may not use (18 atoms): 13 s on 4 vCPUs (Intel Xeon).", "r²SCAN single point, 8 runs (18 atoms): from 7 s (200 k-points, light settings) to 20 s (175 k-points, spin-polarised, light settings) on 4 vCPUs (AMD EPYC), summing to 1.9 min.", "r²SCAN single point, 4 runs: from 9 s (18 atoms, 175 k-points, spin-polarised, light settings) to 57 s (36 atoms, 100 k-points, spin-polarised, light settings) on 16 vCPUs (AMD EPYC), summing to 96 s.", "r²SCAN relaxation, 2 runs (18 atoms): 11 s (200 k-points, 5 steps) and 12 s (490 k-points, 4 steps) on 16 vCPUs (AMD EPYC).", "r²SCAN single point with band energies (18 atoms, 216 k-points, bands at 104 k-points): 11 s on 16 vCPUs (AMD EPYC).", "Together these used 43 vCPU-minutes."]}}